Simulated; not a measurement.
{"formula": "Cs2NaBiF6", "space_group": "Fm-3m", "property": "relaxed structure and formation energy", "method": {"name": "r²SCAN", "program": "dft", "known_error": "On oxides and halides in our tests, it missed measured formation enthalpies by 0.07 eV per atom and volumes by 1% on average. Its competing phases and elements may have used any of our builds. Put on one zero, their energies agreed within 0.13 meV per atom in nine of ten, but about one magnetic run in fifty ended in another state."}, "notes": ["A learned potential took the relaxation's first steps, and DFT finished it. No distortion of lower symmetry was looked for, except any that an order of spins or orbitals brings, so the crystal may be unstable against one.", "The values with spin–orbit coupling rest on a further run, with no atom moved. All the others leave it out. In our tests on four compounds of Pb, formation energies lay 0.12 eV per atom below measured enthalpies on average without the coupling, and 0.03 below with it.", "The hull is built from a list of measured and predicted phases of these elements, in the same method. Most of those were relaxed by a learned potential and then loosely by DFT, which in a few left the potential's cell as it was.", "Without spin–orbit coupling, which lowers free atoms of Tl, Pb, Bi and Po, the cohesive energy is too high.", "The formation energy is relative to bcc Cs, bcc Na, rhombohedral Bi and F₂ molecules.", "Our list of phases has no other structure of this formula, so none was compared.", "Without spin–orbit coupling, the gap in r²SCAN of a compound of Pb, Bi or Po can be far wider than the real one, as it is in PbTe and Bi₂Te₃.", "With spin–orbit coupling a gap in r²SCAN is usually too narrow, so it needn't be nearer the real one than the gap without."], "values": {"formation_energy_eV_per_atom": -2.863, "energy_above_hull_meV_per_atom": 0, "cohesive_energy_eV_per_atom": 3.86, "band_gap_eV": 5.56, "gap_is_direct": false, "least_direct_gap_eV": 5.8, "density_g_per_cm3": 5.3, "volume_Å3_per_atom": 19.18, "magnetic_order": "none", "formation_energy_with_spin_orbit_eV_per_atom": -2.804, "band_gap_with_spin_orbit_eV": 4.33, "least_direct_gap_with_spin_orbit_eV": 4.69, "dimensions_of_bonding": 3, "is_polar": false, "nearest_neighbours_Å": {"Bi–F": 2.27, "Na–F": 2.31, "Cs–F": 3.24}, "neighbours": {"Cs": "12 F at 3.24 Å [CsF₁₂ cuboctahedron]", "Na": "6 F at 2.31 Å [NaF₆ octahedron]", "Bi": "6 F at 2.27 Å [BiF₆ octahedron]", "F": "1 Bi at 2.27 Å, 1 Na at 2.31 Å and 4 Cs at 3.24 Å"}, "shortest_distances_of_other_pairs_Å": {"Cs–Na": 3.96, "Cs–Bi": 3.96}, "lowest_mixture_of_other_formulas": [{"formula": "Cs2BiF5", "space_group": "Pnma", "share_of_atoms": 0.8, "formation_energy_eV_per_atom": -2.817, "structure_is_by_analogy": true}, {"formula": "NaF", "space_group": "Fm-3m", "share_of_atoms": 0.2, "formation_energy_eV_per_atom": -2.951, "structure_is_from": "the Materials Project"}], "energy_above_that_mixture_meV_per_atom": -18}, "measured": ["Measured at an unlisted temperature: a = 9.190 Å (Comptes Rendus Hebdomadaires des Seances de l'Academie des Sciences, Serie C, Sciences Chimiques 274, 864, 1972; COD 1525828). The relaxed volume is 1.2% smaller. In the measured cell, the relaxed fractional coordinates put every atom within 0.07 Å of its measured place. One Bi atom's 6 nearest F in the measured crystal lie at a mean of 2.21 Å, and in the relaxed one the same atoms lie at a mean of 2.27 Å. Either the calculation or the measurement may be at fault, since published coordinates are often much less sure than the cell.", "Measured: volume 19.40 Å³/atom (diffraction)."], "structure": {"cell": {"a": 9.154}, "sites": [["Cs", "8c", 0.25, 0.25, 0.25], ["Na", "4a", 0, 0, 0], ["Bi", "4b", 0.5, 0.5, 0.5], ["F", "24e", 0.2524, 0, 0]], "relaxed_in": "r²SCAN", "before_relaxation": {"source": "a measured one from the Crystallography Open Database", "space_group": "Fm-3m", "cell": {"a": 9.19}, "sites": [["Cs", "8c", 0.25, 0.25, 0.25], ["Na", "4a", 0, 0, 0], ["Bi", "4b", 0.5, 0.5, 0.5], ["F", "24e", 0.26, 0, 0]]}}, "notes_on_the_results": {"notes": ["Through its 6 F, Na shares corners with 6 Bi. Through its 6 F, Bi shares corners with 6 Na. That count leaves out Cs.", "The relaxed crystal is itself among the listed phases, one from the Materials Project, and the Materials Project or the COD lists a sample in its space group.", "No moments survive from a start with parallel spins.", "The band gap is indirect, from W to Γ. The least direct gap lies at L."]}, "run_times": {"relaxation_and_ground_state": ["r²SCAN single point, 3 runs (10 atoms): from 5 s (3×3×3 k-mesh) to 8 s (4×4×4 k-mesh, spin-polarised) on 4 vCPUs (AMD EPYC), summing to 20 s.", "r²SCAN relaxation (10 atoms, 4×4×4 k-mesh, 4 steps): 8 s on 4 vCPUs (AMD EPYC).", "r²SCAN single point with band energies, 2 runs (10 atoms, 4×4×4 k-mesh): 7 s (bands at 25 k-points) and 9 s (bands at 33 k-points) on 4 vCPUs (AMD EPYC).", "r²SCAN+SOC single point with band energies (10 atoms, 3×3×3 k-mesh, bands at 11 k-points): 11 s on 4 vCPUs (AMD EPYC).", "r²SCAN+SOC single point with band energies (10 atoms, 3×3×3 k-mesh, with a search for the band edges over many further k-points): 6 s on 16 vCPUs (AMD EPYC).", "Together these used 5.3 vCPU-minutes."]}}